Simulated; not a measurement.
{"formula": "Sc4Ir7Si6", "space_group": "Im-3m", "property": "phonon spectrum", "method": {"name": "harmonic phonons by finite displacements in r²SCAN", "program": "The DFT code for the forces and phonopy 4.13 for the interpolation, with our own scripts for the force constants and sums", "known_error": "In our tests on crystals that r²SCAN makes metals without moments, the entropy at 298 K was typically 2% from the measured one and at worst 13% too low (13 crystals), the highest optical frequency at Γ, without any longitudinal shift, typically 4% and at worst 14% (14), and the zone's boundary wasn't tested."}, "notes": ["The force constants are from frozen waves at 3 distinct wavevectors, on a superlattice that is at least 13 Å across.", "The electrons are smeared by 0.15 eV, which weakens any anomaly that comes from the Fermi surface.", "The sums over the modes are given whether or not the crystal survives to each temperature, and leave out anharmonicity, thermal expansion and the electrons' part.", "The k-points can move a metal's low modes far: in our tests a denser mesh raised one by half in one metal, and made a large imaginary one real in another.", "An instability that the Fermi surface causes between the calculated wavevectors could be missed, as could a weak one to a uniform strain.", "The Debye temperature is that of a Debye spectrum with the same mean frequency, and can lie far from the usual one, which rests on the sound waves.", "The dispersion's lines are in the reciprocal axes of the conventional cell, and run from Γ up to the wave that doubles the primitive cell. A point with * is interpolated, which is least sure for the lowest branches, and can make a real mode imaginary.", "The values leave out spin–orbit coupling."], "values": {"has_imaginary_modes": false, "highest_frequency_cm-1": 405, "optical_frequencies_at_gamma_cm-1": [72, 72, 72, 116, 116, 116, 125, 125, 125, 125, 125, 125, 138, 148, 156, 156, 156, 170, 170, 170, 177, 177, 192, 192, 192, 224, 224, 224, 239, 239, 325, 325, 325, 327, 327, 327, 346, 346, 346, 358, 358, 377, 377, 377, 381, 381, 381, 399], "frequencies_at_zone_boundary_cm-1": {"N": [67, 73, 82, 85, 88, 100, 107, 108, 111, 115, 117, 120, 124, 125, 129, 130, 135, 139, 152, 153, 154, 162, 164, 172, 180, 205, 207, 211, 214, 218, 230, 231, 237, 324, 330, 330, 336, 344, 344, 344, 347, 348, 351, 355, 362, 362, 366, 369, 372, 374, 404], "H": [95, 95, 95, 96, 96, 96, 99, 99, 99, 106, 106, 106, 113, 129, 129, 129, 139, 139, 140, 140, 140, 158, 158, 158, 194, 194, 194, 213, 213, 213, 217, 262, 262, 323, 323, 323, 328, 328, 328, 350, 350, 353, 353, 353, 361, 361, 361, 371, 371, 371, 401]}, "dispersion_cm-1": {"(ζ, 0, 0)": {"ζ = 0": [0, 0, 0, 72, 72, 72, 116, 116, 116, 125, 125, 125, 125, 125, 125, 138, 148, 156, 156, 156, 170, 170, 170, 177, 177, 192, 192, 192, 224, 224, 224, 239, 239, 325, 325, 325, 327, 327, 327, 346, 346, 346, 358, 358, 377, 377, 377, 381, 381, 381, 399], "ζ = 1/2*": [65, 65, 79, 79, 96, 102, 106, 108, 108, 111, 117, 123, 124, 124, 129, 129, 143, 144, 144, 145, 159, 164, 164, 165, 191, 199, 199, 214, 214, 218, 223, 232, 244, 324, 324, 328, 334, 339, 339, 345, 345, 348, 357, 360, 366, 366, 366, 368, 372, 372, 405], "ζ = 1": [95, 95, 95, 96, 96, 96, 99, 99, 99, 106, 106, 106, 113, 129, 129, 129, 139, 139, 140, 140, 140, 158, 158, 158, 194, 194, 194, 213, 213, 213, 217, 262, 262, 323, 323, 323, 328, 328, 328, 350, 350, 353, 353, 353, 361, 361, 361, 371, 371, 371, 401]}, "(ζ, ζ, 0)": {"ζ = 0": [0, 0, 0, 72, 72, 72, 116, 116, 116, 125, 125, 125, 125, 125, 125, 138, 148, 156, 156, 156, 170, 170, 170, 177, 177, 192, 192, 192, 224, 224, 224, 239, 239, 325, 325, 325, 327, 327, 327, 346, 346, 346, 358, 358, 377, 377, 377, 381, 381, 381, 399], "ζ = 1/4*": [46, 48, 71, 76, 77, 93, 109, 110, 113, 114, 121, 124, 127, 128, 129, 134, 144, 146, 148, 153, 164, 167, 168, 173, 178, 197, 201, 212, 216, 222, 229, 231, 233, 324, 327, 328, 329, 337, 337, 344, 345, 352, 355, 357, 369, 370, 370, 375, 376, 377, 402], "ζ = 1/2": [67, 73, 82, 85, 88, 100, 107, 108, 111, 115, 117, 120, 124, 125, 129, 130, 135, 139, 152, 153, 154, 162, 164, 172, 180, 205, 207, 211, 214, 218, 230, 231, 237, 324, 330, 330, 336, 344, 344, 344, 347, 348, 351, 355, 362, 362, 366, 369, 372, 374, 404]}, "(ζ, ζ, ζ)": {"ζ = 0": [0, 0, 0, 72, 72, 72, 116, 116, 116, 125, 125, 125, 125, 125, 125, 138, 148, 156, 156, 156, 170, 170, 170, 177, 177, 192, 192, 192, 224, 224, 224, 239, 239, 325, 325, 325, 327, 327, 327, 346, 346, 346, 358, 358, 377, 377, 377, 381, 381, 381, 399], "ζ = 1/2*": [86, 86, 86, 94, 94, 95, 95, 95, 96, 96, 96, 110, 128, 128, 136, 136, 136, 148, 155, 155, 155, 159, 173, 173, 173, 198, 198, 198, 228, 228, 241, 241, 241, 330, 330, 334, 334, 334, 337, 337, 337, 356, 356, 356, 367, 367, 367, 376, 376, 376, 392], "ζ = 1": [95, 95, 95, 96, 96, 96, 99, 99, 99, 106, 106, 106, 113, 129, 129, 129, 139, 139, 140, 140, 140, 158, 158, 158, 194, 194, 194, 213, 213, 213, 217, 262, 262, 323, 323, 323, 328, 328, 328, 350, 350, 353, 353, 353, 361, 361, 361, 371, 371, 371, 401]}}, "density_of_states": {"bin_width_cm-1": 25, "percent_of_modes": [0, 0, 3, 8, 14, 12, 10, 4, 8, 5, 0, 0, 2, 15, 16, 1, 2]}, "mean_frequency_cm-1": 219, "mean_frequency_by_element_cm-1": {"Sc": 195, "Ir": 136, "Si": 333}, "debye_temperature_of_the_mean_frequency_K": 421, "widest_gap_cm-1": 61, "branch_groups": [{"branches": 33, "range_cm-1": [0, 262], "kinetic_energy_percent": {"Ir": 61, "Sc": 33}}, {"branches": 17, "range_cm-1": [323, 381], "kinetic_energy_percent": {"Si": 89}}, {"branches": 1, "range_cm-1": [392, 405], "kinetic_energy_percent": {"Si": 94}}], "zero_point_energy_meV_per_atom": 40.8, "vibrational_free_energy_meV_per_atom": {"50 K": 41, "100 K": 38, "200 K": 23, "298 K": -2, "600 K": -118, "1000 K": -332}, "vibrational_entropy_J_per_K_mol_atoms": {"50 K": 2.2, "100 K": 8.3, "200 K": 19.8, "298 K": 28.2, "600 K": 44.7, "1000 K": 57.2}, "isochoric_heat_capacity_J_per_K_mol_atoms": {"50 K": 5.3, "100 K": 12.7, "200 K": 19.9, "298 K": 22.4, "600 K": 24.3, "1000 K": 24.7}, "isochoric_specific_heat_at_298_K_J_per_g_K": 0.224, "mean_on_site_force_constant_N_per_m": {"Sc": 116, "Ir": 243, "Si": 190}, "rms_displacement_along_one_axis_at_298_K_Å": {"Sc": 0.089, "Ir": 0.055, "Si": 0.065}, "rms_displacement_along_one_axis_at_0_K_Å": {"Sc": 0.048, "Ir": 0.027, "Si": 0.045}}, "structure": {"cell": {"a": 8.023}, "sites": [["Sc", "8c", 0.25, 0.25, 0.25], ["Ir", "2a", 0, 0, 0], ["Ir", "12d", 0.25, 0, 0.5], ["Si", "12e", 0.3181, 0, 0]], "relaxed_in": "r²SCAN", "starting_structure": "a calculated one from the Materials Project"}, "ground_state": {"method": "r²SCAN", "program": "dft", "energy_above_hull_meV_per_atom": 0, "magnetic_order": "none"}, "notes_on_the_results": {"notes": ["The zone's boundary is listed only where a wave doubles the cell. The softest mode there has 52% of its kinetic energy on Ir, 37% on Sc and 11% on Si. Sc moves furthest."]}, "run_times": {"this_property": ["r²SCAN single point (17 atoms, 432 k-points): 33 s on 4 vCPUs (AMD EPYC).", "r²SCAN single point, 18 runs: from 50 s (17 atoms, 432 k-points) to 2.2 min (34 atoms, 216 k-points) on 16 vCPUs, summing to 28 min.", "phonopy, phonon spectrum and thermal properties from given force constants (17 atoms): 3 s on 4 vCPUs (AMD EPYC).", "phonopy, phonon density of states from given force constants (17 atoms): 3 s on 4 vCPUs (AMD EPYC).", "phonopy, phonon dispersion from given force constants (17 atoms): 2 s on 4 vCPUs (AMD EPYC).", "Together these used 7.5 vCPU-hours."]}}